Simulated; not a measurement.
{"formula": "BaCuScTe3", "space_group": "Cmcm", "property": "surface energy and band edges", "of": {"face": "(0 1 1)", "termination": "Cu, with 2 Te at 0.88 Å beneath it as cut"}, "method": {"name": "r²SCAN+rVV10 on a slab, with HSE06 for the band edges that are marked so", "program": "dft", "known_error": "In our tests on ten faces, ionisation energies were on average 0.4 eV off in HSE06 and 0.8 in r²SCAN, and up to 1.1 and 1.7 too low (MgO), and seven faces' affinities 0.3 and 0.4 eV off on average, and up to 0.9 and 1.2; the surface energy is untested."}, "notes": ["The cut isn't flat, but goes round some atoms.", "The cut breaks 7.6 Ba–Te (3.50 to 3.75 Å), 2.5 Cu–Te (2.61 Å) and 2.5 Sc–Te (2.92 Å) bonds per nm², for the two new faces together.", "The slab is bare and stoichiometric. A learned potential (PET-OMat) chose its cut and starting positions, from which r²SCAN+rVV10 relaxed it, with its middle held. A reconstruction may have been missed.", "The remaining notes are on the crystal's structure and ground state.", "r²SCAN+rVV10 puts Cu's and Ag's filled d levels too high, so such a compound's gap is typically 0.6 to 1.1 eV too narrow, and can close.", "With spin–orbit coupling a gap in r²SCAN+rVV10 is usually too narrow, so it needn't be nearer the real one than the gap without."], "structure": {"cell": {"a": 4.317, "b": 14.662, "c": 10.981}, "sites": [["Ba", "4c", 0, 0.2485, 0.25], ["Cu", "4c", 0, 0.5344, 0.25], ["Sc", "4a", 0, 0, 0], ["Te", "4c", 0, 0.9328, 0.25], ["Te", "8f", 0, 0.3672, 0.5523]], "relaxed_in": "r²SCAN+rVV10", "starting_structure": "a calculated one, made by putting other elements into a structure from the Materials Project or the Crystallography Open Database and relaxing it with the learned potential PET-OMat", "slab": {"atoms": 60, "thickness_A": 22.0, "surface_cell": {"a": 4.32, "b": 18.32, "gamma": 90.0}}}, "values": {"surface_energy_J_per_m2": 0.51, "ionisation_energy_eV": 4.82, "electron_affinity_eV": 4.4, "ionisation_energy_hse06_eV": 5.09, "electron_affinity_hse06_eV": 4.24, "gap_at_face_eV": 0.42, "tensile_surface_stress_averaged_over_directions_N_per_m": 0.7, "outer_atoms_move_out_from_slab_middle_A": {"Cu": -0.76}}, "ground_state": {"method": "r²SCAN+rVV10", "program": "dft", "energy_above_hull_meV_per_atom": 0, "magnetic_order": "none"}, "notes_on_the_results": {"notes": ["The values leave out spin–orbit coupling, which takes the crystal's gap from 0.42 to 0.22 eV, and can move both band edges."]}, "run_times": {"this_property": ["The learned potential PET-OMat, first guess at the structure, which DFT may not use (12 atoms): 8 s on 4 vCPUs (AMD EPYC).", "The learned potential PET-OMat, screening and relaxations of candidate slabs, 3 runs (at most 128 atoms): from 45 s (1 face) to 7.1 min (14 faces) on 16 vCPUs (AMD EPYC), summing to 9.0 min.", "r²SCAN+rVV10 relaxation in a fixed cell, 6 runs (cell with vacuum): from 47 s (24 atoms, 12 k-points, 5 steps) to 3.0 min (60 atoms, 12 k-points, 7 steps) on 16 vCPUs (AMD EPYC), summing to 9.8 min.", "r²SCAN+rVV10 single point, 9 runs: from 18 s (24 atoms, 56 k-points) to 66 s (72 atoms, 9 k-points, cell with vacuum) on 16 vCPUs (AMD EPYC), summing to 5.5 min.", "r²SCAN+rVV10 single point, 3 runs: from 20 s (12 atoms, 99 k-points) to 61 s (24 atoms, 8 k-points, cell with vacuum) on 4 vCPUs (AMD EPYC), summing to 1.9 min.", "r²SCAN+rVV10 single point with band energies, 3 runs (cell with vacuum): from 1.9 min (60 atoms, 14 k-points, bands at 15 k-points) to 2.3 min (48 atoms, 14 k-points, bands at 21 k-points) on 16 vCPUs (AMD EPYC), summing to 6.1 min.", "r²SCAN+rVV10 single point with band energies, 2 runs (12 atoms, bands at 1 k-point): 16 s (60 k-points) and 17 s (81 k-points) on 4 vCPUs (AMD EPYC).", "HSE06 single point, 5 runs: from 23 s (12 atoms, 60 k-points) to 4.5 min (36 atoms, 4 k-points, cell with vacuum) on 16 vCPUs, summing to 11 min.", "Together these used 11 vCPU-hours.", "These runs were for 3 cuts of its faces together."]}}